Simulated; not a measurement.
{"formula": "Tl2TiSb2Se6", "space_group": "C2/m", "property": "band gap", "method": {"name": "HSE06, without phonons or spin–orbit coupling, but for the values that name the coupling", "program": "dft", "known_error": "In our tests on 150 semiconductors to which it gave 1 to 4 eV, HSE06 missed the measured gap by 0.3 eV on average, and was up to about 1 eV too narrow in ionic ones."}, "notes": ["HSE06's band edges were sought on its k-mesh, at points where the ground state's bands lie at or near their edges, and where its own levels pointed to a narrower gap. So a place that symmetry doesn't fix is usually taken from those bands, and is only rough.", "The change that spin–orbit coupling makes to the gap is from HSE06 made self-consistent with it.", "Coordinates of k are in the reciprocal axes of the conventional cell."], "values": {"band_gap_eV": 1.01, "gap_type": "indirect", "valence_top_at": "zone-boundary point k = (0, 1, 0)", "conduction_bottom_at": "near k = (0.17, 0.56, −0.23)", "least_direct_gap_eV": 1.05, "least_direct_gap_at": "zone-boundary point k = (0, 1, 0)", "band_gap_with_spin_orbit_eV": 0.97, "least_direct_gap_with_spin_orbit_eV": 1.01}, "structure": {"cell": {"a": 6.909, "b": 11.94, "c": 7.91, "beta": 107.87}, "sites": [["Tl", "4g", 0, 0.1717, 0], ["Ti", "2c", 0, 0, 0.5], ["Sb", "4h", 0, 0.3309, 0.5], ["Se", "4i", 0.237, 0, 0.2993], ["Se", "8j", 0.2251, 0.1521, 0.7005]], "relaxed_in": "r²SCAN+rVV10", "starting_structure": "a calculated one from the Alexandria database"}, "ground_state": {"method": "r²SCAN+rVV10", "program": "dft", "energy_above_hull_meV_per_atom": 16, "band_gap_eV": 0.62, "band_gap_with_spin_orbit_eV": 0.59, "magnetic_order": "none"}, "notes_on_the_results": {"notes": ["The coupling changes the ground state's gap by at most a third, and on average narrows its direct gaps by under a third of the least one, so the bands are taken not to be inverted by it."]}, "run_times": {"this_property": ["HSE06 single point with band energies, 3 runs (11 atoms): from 14 s (18 k-points, bands at 7 k-points) to 49 s (30 k-points, bands at 7 k-points) on 16 vCPUs, summing to 1.8 min.", "HSE06 single point, 3 runs (11 atoms): from 15 s (18 k-points) to 21 s (48 k-points) on 16 vCPUs, summing to 53 s.", "HSE06+SOC single point with band energies (11 atoms, 30 k-points, bands at 3 k-points): 4.0 min on 32 vCPUs (Intel Xeon).", "Together these used 2.9 vCPU-hours."]}}